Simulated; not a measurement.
{"formula": "C12H6N4", "space_group": "P-1", "property": "effective masses", "method": {"name": "r²SCAN+rVV10 without spin–orbit coupling or phonons, as the bare bands' conductivity masses, averaged over each edge's carriers at 300 K", "program": "The DFT code and BoltzTraP2 26.3.1", "known_error": "We have no test on crystals of molecules or on bands as narrow as its electrons', whose masses depend strongly on the functional, and whose real carriers often hop as small polarons."}, "notes": ["A carrier's mass is the harmonic mean over directions.", "The distance to the next band is the least at one k-point, among the states within 0.1 eV of the edge.", "A density-of-states mass gives the effective density of states at 300 K, and can lie under the conductivity mass where a band isn't parabolic.", "Coordinates of k are in the reciprocal axes of the conventional cell.", "The remaining notes are on the crystal's structure and ground state.", "In a crystal of molecules, the gap in r²SCAN+rVV10 was typically 35 to 45% narrower than by G₀W₀ in our tests."], "structure": {"cell": {"a": 3.67, "b": 5.735, "c": 10.878, "alpha": 94.48, "beta": 95.38, "gamma": 94.54}, "sites": [["C", "2i", 0.0288, 0.3321, 0.2359], ["C", "2i", 0.0267, 0.9619, 0.9353], ["C", "2i", 0.0822, 0.268, 0.1143], ["C", "2i", 0.133, 0.8366, 0.6954], ["C", "2i", 0.2012, 0.7823, 0.5706], ["C", "2i", 0.2342, 0.0634, 0.7527], ["H", "2i", 0.111, 0.5074, 0.2788], ["H", "2i", 0.2091, 0.3919, 0.0578], ["H", "2i", 0.361, 0.1954, 0.7003], ["N", "2i", 0.1828, 0.1243, 0.8692], ["N", "2i", 0.2636, 0.7401, 0.4695]], "relaxed_in": "r²SCAN+rVV10", "starting_structure": "a measured one from the Crystallography Open Database"}, "values": {"electron_mass_mₑ": 3.7, "electron_masses_by_direction_mₑ": {"at 17° from [10−1]": 2.5, "at 22° from [1−10]": 4.0, "at 33° from [111]": 5.6}, "electron_density_of_states_mass_mₑ": 3.2, "effective_density_of_conduction_states_at_300_K_per_cm3": 1.4e+20, "conduction_bottom_at": "zone-boundary point k = (0, 0.5, 0)", "distance_to_the_next_conduction_band_eV": 0.9, "hole_mass_mₑ": 2.0, "hole_masses_by_direction_mₑ": {"at 10° from c": 0.75, "at 19° from a": 7.8, "at 11° from the normal to the ac plane": 35}, "hole_density_of_states_mass_mₑ": 6.6, "effective_density_of_valence_states_at_300_K_per_cm3": 4.2e+20, "valence_top_at": "near k = (0.11, −0.38, 0.06)", "distance_to_the_next_valence_band_eV": 0.08}, "ground_state": {"method": "r²SCAN+rVV10", "program": "dft", "energy_above_hull_meV_per_atom": 293, "magnetic_order": "none"}, "notes_on_the_results": {"notes": ["The remaining notes are on the crystal's structure and ground state.", "Its volume ends 5% smaller than in the measured structure from which it began. The calculation leaves out thermal and zero-point expansion."]}, "run_times": {"this_property": ["r²SCAN+rVV10 single point with band energies, 6 runs (22 atoms, 40 k-points): from 4 s (bands at 1 k-point) to 12 s (bands at 300 k-points) on 16 vCPUs (AMD EPYC), summing to 52 s.", "BoltzTraP2, band interpolation and Boltzmann transport (22 atoms, 3 bands, 664 irreducible k-points): 9 s on 4 vCPUs (AMD EPYC).", "Together these used 14 vCPU-minutes."]}}